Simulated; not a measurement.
{"formula": "Sr2ZrTaO6", "space_group": "C2/m", "property": "surface energy and work function", "of": {"face": "(1 1 -1)", "terminations": ["Sr2O2, with O at 1.79 Å beneath it as cut", "O, with ZrTaO2 at 0.25 Å beneath it as cut"]}, "method": {"name": "r²SCAN on a slab", "program": "dft", "known_error": "In our r²SCAN tests, work functions were 0.2 eV too low on average and up to 0.7 (37 faces of 16 crystals), and five elements' mean surface energies within 21% of measurement; compounds' are untested."}, "notes": ["The surface stress is rough: in our test on one face of a metal, it went from 0.8 to 1.9 N/m with the mesh and the thickness.", "The cut breaks 21.2 Sr–O (2.57 to 3.10 Å), 3.0 Ta–O (2.01 Å) and 3.0 Zr–O (2.11 Å) bonds per nm², for the two new faces together.", "The slab's two sides differ, so its energy and stress are their means, and any pair of numbers is in the order of the terminations.", "The slab is bare and stoichiometric. A learned potential (PET-OMat) chose its cut and starting positions, from which r²SCAN relaxed it, with its middle held. A reconstruction may have been missed, and no other thickness was tried.", "The values leave out spin–orbit coupling."], "caution": "Some of these results are doubtful; see the notes after them.", "structure": {"cell": {"a": 9.946, "b": 5.759, "c": 5.79, "beta": 125.45}, "sites": [["Sr", "4i", 0.2494, 0, 0.7438], ["Zr", "2a", 0, 0, 0], ["Ta", "2d", 0, 0.5, 0.5], ["O", "4i", 0.2561, 0, 0.1942], ["O", "8j", 0.0329, 0.2551, 0.2891]], "relaxed_in": "r²SCAN", "starting_structure": "a calculated one from the Alexandria database", "slab": {"atoms": 30, "thickness_A": 12.2, "surface_cell": {"a": 5.75, "b": 5.76, "gamma": 90.4}}}, "values": {"mean_surface_energy_J_per_m2": 1.24, "work_function_eV": [2.6, 1.42], "mean_tensile_surface_stress_averaged_over_directions_N_per_m": 1.3, "outer_atoms_move_out_from_slab_middle_A": [{"O": -0.07, "Sr": -0.06}, {"O": -0.12}]}, "ground_state": {"method": "r²SCAN", "program": "dft", "energy_above_hull_meV_per_atom": 47, "magnetic_order": "none"}, "notes_on_the_results": {"notes": ["Those differ slightly, which adds to the error of any difference between the runs, and can by itself fail a check.", "The remaining notes are on the crystal's structure and ground state.", "The crystal's relaxation began in space group P-1 with 10 atoms in the primitive cell, and ended within 0.03 Å of the higher symmetry of space group C2/m."]}, "run_times": {"this_property": ["The learned potential PET-OMat, first guess at the structure, which DFT may not use (10 atoms): 8 s on 4 vCPUs (AMD EPYC).", "The learned potential PET-OMat, screening and relaxations of candidate slabs, 3 runs (at most 112 atoms): from 1.8 min (1 face) to 6.1 min (12 faces) on 16 vCPUs, summing to 10 min.", "r²SCAN relaxation in a fixed cell (30 atoms, 49 k-points, cell with vacuum, 7 steps): 5.1 min on 16 vCPUs (AMD EPYC).", "r²SCAN single point (30 atoms, 100 k-points, cell with vacuum): 2.2 min on 16 vCPUs (Intel Xeon).", "r²SCAN single point, 7 runs: from 28 s (10 atoms, 1,600 k-points) to 97 s (60 atoms, 60 k-points, cell with vacuum) on 16 vCPUs, summing to 7.6 min.", "r²SCAN relaxation in a fixed cell, 3 runs (60 atoms, 28 k-points, cell with vacuum): from 77 s (8 steps) to 2.7 min (11 steps) on 16 vCPUs (AMD EPYC), summing to 6.2 min.", "Together these used 8.4 vCPU-hours.", "These runs were for 4 cuts of its faces together."]}}